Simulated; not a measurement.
{"material": "amorphous B₂Ca₂O₅ on monolayer WSe₂", "family": "amorphous insulators on monolayer channels", "design": {"channel": "WSe2", "host": "B", "guest": "Ca", "share": 0.5, "nitrogen": 0}, "what": "one periodic stack of amorphous B₂Ca₂O₅ and monolayer WSe₂, with two interfaces", "formula": "Ca32W12B32H8O84Se24", "method": "A stack is periodic, with one perfect trigonal prismatic sheet of 12 formula units between the two faces of a film of the insulator. The film was melted and quenched alone by the learned potential PET-MAD, with every mass set to 25 u, and four hydrogens on each face, which extra anions balance (two H₂O in an oxide). Restraints kept it within 21 Å, the anions apart, and each hydrogen on an anion near its face. That potential, with D3's dispersion, laid the sheet on the film and set the stack's height. Then r²SCAN+rVV10 relaxed its atoms for up to about eight steps at Γ, and r²SCAN at one other k-point lined up the sheet and the film's middle by the potentials at their atoms. The insulator's edges are medians over 6 cells of the glass alone, which PET-MAD quenched and r²SCAN relaxed. They are from PBE0 with 1/ε∞ of exact exchange, in one snapshot of PET-MAD's zero-point and 300 K vibrations. The sheet is cut from the 2H crystal, as r²SCAN+rVV10 relaxes that. Its edges are the free sheet's in HSE06, each moved as spin–orbit coupling moves r²SCAN's. The code is our DFT code, but for the crystal, the spin–orbit shifts and the glass's ε∞, which are VASP's.", "check_against_measurements": {"summary": "This method failed its check, against 20 barriers for holes by photoemission on MoS₂ and WS₂ of one or more layers. A change of insulator was 1.31 eV off (root mean square), where 0.5 was allowed and predicting no change gives 1.28. The values were 1.0 eV off, and the worst, one each of TiO₂ and ZnO, 2.5 eV. Three changes of channel on silica were 0.95 eV off, against 0.57. Six conduction edges by internal photoemission were from 0.4 eV too low to 1.4 eV too high. These figures are from before hydrogen was tethered to the anions in the melt. The channel's gap, which the barrier for electrons subtracts, is unchecked, as are the density, the permittivity and the bonds.", "properties": {}}, "caveats": ["The barriers rest on the dipoles of the film's faces, which the potential and the assumed amount of hydrogen set, and the standard errors leave that out. The potential feels no long-range field, and nothing keeps a film unpolarised. So a stack's barriers are for the film's middle, between faces whose own can differ by 2 eV. An insulator that is grown on a sheet may meet it quite differently, and its screening of the sheet's gap isn't included.", "A stack has a gap if r²SCAN gives it over 0.3 eV at its one k-point. The others are averaged in, and the mean is unsound if they are the majority.", "By our own rule, a cell is partly crystallised if its cations' strongest Bragg peak is over half a perfect crystal's. Glassy ones have 0.15 to 0.4 of it, and some lie between.", "The hybrid's gaps of these glasses can miss those of real films by about 2 eV either way. Silica's is 9.9 eV against a measured 8.9 (Afanas'ev and Stesmans, 2000).", "The quick quench leaves defects in some films, such as molecules of water, or silicon with under four anions."], "this_stack": {"electron_barrier_ev": 2.752, "hole_barrier_ev": 2.729, "r2scan_gap_at_one_k_point_ev": 2.252}, "mean_of_all_stacks": {"electron_barrier_ev": 2.714, "hole_barrier_ev": 2.768, "percent_with_a_gap": 100.0}, "partly_crystallised": false, "strongest_bragg_peak_of_the_cations": 0.244, "closest_pair_across_without_hydrogen": {"atoms": "Se–B", "angstrom": 3.0}, "hydrogens_on_no_anion": 0, "oxygens_with_two_or_more_hydrogens": 1, "quench_ps": 15.9, "structure_from_learned_potential": {"lattice_angstrom": [[11.424, 0.0, 0.0], [-5.712, 9.894, 0.0], [0.0, 0.0, 25.814]], "sites_fractional": [["W", 0.1533, 0.6586, 0.0551], ["Se", 0.8189, 0.325, 0.9915], ["Se", 0.8214, 0.3275, 0.1206], ["W", 0.321, 0.9954, 0.0563], ["Se", 0.9865, 0.6602, 0.9913], ["Se", 0.9872, 0.6591, 0.1187], ["W", 0.1545, 0.1607, 0.0559], ["Se", 0.8197, 0.8263, 0.9915], ["Se", 0.8207, 0.8266, 0.1206], ["W", 0.3208, 0.4931, 0.056], ["Se", 0.9867, 0.1588, 0.9913], ["Se", 0.9866, 0.16, 0.1195], ["W", 0.488, 0.8264, 0.0566], ["Se", 0.1548, 0.4925, 0.9911], ["Se", 0.1523, 0.4923, 0.1194], ["W", 0.4863, 0.3262, 0.0564], ["Se", 0.1543, 0.994, 0.9915], ["Se", 0.1534, 0.9938, 0.1206], ["W", 0.6536, 0.6602, 0.0564], ["Se", 0.3211, 0.3268, 0.9914], ["Se", 0.3197, 0.3267, 0.121], ["W", 0.8198, 0.9925, 0.0561], ["Se", 0.4879, 0.6602, 0.9921], ["Se", 0.4865, 0.6594, 0.121], ["W", 0.6536, 0.1601, 0.0567], ["Se", 0.3218, 0.8284, 0.9924], ["Se", 0.3182, 0.8252, 0.1196], ["W", 0.8195, 0.492, 0.0557], ["Se", 0.4879, 0.1606, 0.9919], ["Se", 0.487, 0.1603, 0.1213], ["W", 0.9869, 0.8275, 0.0558], ["Se", 0.6529, 0.4932, 0.9917], ["Se", 0.654, 0.4931, 0.1204], ["W", 0.9863, 0.3261, 0.0553], ["Se", 0.6532, 0.993, 0.9919], ["Se", 0.654, 0.9932, 0.1213], ["O", 0.1313, 0.1251, 0.4724], ["O", 0.5807, 0.8612, 0.5664], ["O", 0.9904, 0.8265, 0.2233], ["B", 0.7869, 0.6745, 0.5939], ["B", 0.065, 0.3692, 0.3473], ["O", 0.4462, 0.0699, 0.5958], ["O", 0.5485, 0.2855, 0.6436], ["O", 0.6841, 0.2228, 0.5967], ["B", 0.9524, 0.2989, 0.7016], ["O", 0.8604, 0.2284, 0.7406], ["O", 0.4021, 0.1779, 0.7238], ["B", 0.4067, 0.6069, 0.4226], ["Ca", 0.6749, 0.0163, 0.7399], ["Ca", 0.0112, 0.1898, 0.7829], ["O", 0.5805, 0.6901, 0.8578], ["O", 0.328, 0.6424, 0.7629], ["O", 0.6029, 0.772, 0.2873], ["Ca", 0.5354, 0.0188, 0.5228], ["O", 0.0002, 0.7389, 0.7467], ["B", 0.2731, 0.119, 0.344], ["Ca", 0.36, 0.6709, 0.3089], ["O", 0.9828, 0.4214, 0.3499], ["O", 0.0273, 0.5198, 0.5], ["B", 0.2929, 0.5517, 0.6044], ["B", 0.6482, 0.0376, 0.3695], ["O", 0.7344, 0.7699, 0.7892], ["B", 0.0464, 0.4096, 0.4989], ["O", 0.165, 0.0072, 0.7088], ["O", 0.3143, 0.447, 0.61], ["O", 0.0443, 0.6347, 0.6093], ["Ca", 0.7703, 0.9144, 0.6215], ["Ca", 0.9186, 0.5743, 0.3212], ["B", 0.146, 0.8604, 0.3581], ["Ca", 0.1361, 0.5889, 0.4175], ["O", 0.634, 0.3762, 0.4402], ["O", 0.483, 0.4219, 0.6904], ["O", 0.229, 0.7577, 0.6638], ["Ca", 0.7279, 0.3208, 0.7083], ["B", 0.1523, 0.6456, 0.6359], ["O", 0.0354, 0.7747, 0.452], ["O", 0.4869, 0.3288, 0.5136], ["Ca", 0.8198, 0.3383, 0.4215], ["Ca", 0.6469, 0.5615, 0.485], ["O", 0.3867, 0.8491, 0.2475], ["O", 0.3697, 0.6718, 0.5785], ["O", 0.2055, 0.5553, 0.24], ["O", 0.4854, 0.1472, 0.4663], ["B", 0.0669, 0.6847, 0.7792], ["Ca", 0.2241, 0.3231, 0.4298], ["O", 0.7831, 0.1388, 0.3596], ["O", 0.9477, 0.9733, 0.7836], ["O", 0.0191, 0.2257, 0.3491], ["O", 0.6743, 0.1987, 0.2495], ["O", 0.9954, 0.4966, 0.8841], ["O", 0.0283, 0.3421, 0.4525], ["B", 0.9013, 0.5973, 0.743], ["Ca", 0.9064, 0.4252, 0.5812], ["O", 0.9045, 0.8072, 0.5973], ["B", 0.7362, 0.1377, 0.6157], ["O", 0.6965, 0.3599, 0.3208], ["O", 0.755, 0.1381, 0.4803], ["O", 0.0848, 0.2631, 0.2363], ["Ca", 0.8707, 0.8601, 0.2873], ["O", 0.0105, 0.3241, 0.8441], ["O", 0.664, 0.0491, 0.6538], ["B", 0.6845, 0.2772, 0.2853], ["O", 0.1844, 0.5414, 0.633], ["O", 0.9055, 0.5669, 0.4072], ["O", 0.2066, 0.1638, 0.8363], ["O", 0.164, 0.7509, 0.8117], ["O", 0.9989, 0.0387, 0.5822], ["O", 0.025, 0.8268, 0.3371], ["Ca", 0.9551, 0.1403, 0.5109], ["B", 0.4168, 0.7319, 0.7274], ["Ca", 0.1248, 0.7457, 0.5262], ["O", 0.2516, 0.1037, 0.292], ["O", 0.0685, 0.6768, 0.2478], ["O", 0.2023, 0.4444, 0.3454], ["O", 0.7908, 0.3103, 0.8563], ["Ca", 0.2904, 0.0892, 0.5151], ["O", 0.7932, 0.8936, 0.7108], ["O", 0.2951, 0.5405, 0.4518], ["O", 0.9757, 0.5462, 0.7699], ["O", 0.5448, 0.6429, 0.5374], ["Ca", 0.2696, 0.3253, 0.292], ["O", 0.5839, 0.1563, 0.7599], ["B", 0.9711, 0.1567, 0.2382], ["O", 0.84, 0.5833, 0.2315], ["B", 0.2601, 0.2822, 0.8195], ["O", 0.9167, 0.3577, 0.6638], ["O", 0.2823, 0.3901, 0.7975], ["Ca", 0.9971, 0.9457, 0.4244], ["O", 0.304, 0.2098, 0.6568], ["O", 0.231, 0.0006, 0.3758], ["B", 0.9284, 0.368, 0.8603], ["Ca", 0.4054, 0.8619, 0.815], ["B", 0.5046, 0.7241, 0.5578], ["O", 0.8103, 0.709, 0.4285], ["Ca", 0.643, 0.6397, 0.7116], ["Ca", 0.4454, 0.8706, 0.6389], ["O", 0.8048, 0.9617, 0.4586], ["O", 0.3548, 0.7033, 0.8795], ["O", 0.7716, 0.5772, 0.5609], ["B", 0.0174, 0.9316, 0.5791], ["B", 0.7364, 0.0286, 0.4542], ["Ca", 0.3037, 0.4656, 0.7063], ["O", 0.7031, 0.6493, 0.3197], ["B", 0.9707, 0.7007, 0.2296], ["O", 0.2038, 0.7812, 0.359], ["O", 0.4703, 0.687, 0.6892], ["O", 0.059, 0.3563, 0.5446], ["O", 0.3248, 0.8857, 0.494], ["O", 0.872, 0.9875, 0.3554], ["O", 0.3309, 0.2456, 0.3659], ["O", 0.4687, 0.5279, 0.2948], ["B", 0.6478, 0.7918, 0.8226], ["O", 0.8433, 0.143, 0.5928], ["Ca", 0.1383, 0.9552, 0.7956], ["B", 0.453, 0.1189, 0.7635], ["O", 0.3623, 0.034, 0.7973], ["O", 0.4558, 0.8663, 0.7289], ["Ca", 0.2144, 0.9049, 0.2546], ["B", 0.2759, 0.118, 0.6964], ["O", 0.6916, 0.6633, 0.6281], ["B", 0.5907, 0.6467, 0.298], ["O", 0.6311, 0.8996, 0.8159], ["B", 0.5357, 0.283, 0.4731], ["O", 0.5029, 0.5635, 0.4185], ["B", 0.5488, 0.1857, 0.612], ["Ca", 0.6175, 0.9751, 0.258], ["B", 0.8319, 0.8847, 0.7601], ["B", 0.9153, 0.6805, 0.4298], ["O", 0.8596, 0.0474, 0.2433], ["Ca", 0.1954, 0.5427, 0.8313], ["O", 0.6252, 0.9739, 0.4176], ["O", 0.4294, 0.7175, 0.3926], ["Ca", 0.0754, 0.8223, 0.6585], ["Ca", 0.5178, 0.4663, 0.5908], ["Ca", 0.6697, 0.7844, 0.3941], ["Ca", 0.0916, 0.2624, 0.616], ["B", 0.8916, 0.1137, 0.3548], ["O", 0.1317, 0.9283, 0.5711], ["Ca", 0.5629, 0.4383, 0.3652], ["O", 0.0752, 0.2994, 0.7027], ["O", 0.5467, 0.0038, 0.3377], ["O", 0.7835, 0.5398, 0.7213], ["Ca", 0.3886, 0.9311, 0.4126], ["B", 0.4456, 0.2948, 0.6753], ["H", 0.7678, 0.5965, 0.2193], ["H", 0.1428, 0.593, 0.2393], ["H", 0.1498, 0.4594, 0.2336], ["H", 0.3595, 0.793, 0.2169], ["H", 0.7473, 0.2339, 0.8333], ["H", 0.5057, 0.6973, 0.8731], ["H", 0.9374, 0.5333, 0.8908], ["H", 0.3368, 0.7217, 0.914]]}, "structure_after_r2scan": {"lattice_angstrom": [[11.424, 0.0, 0.0], [-5.712, 9.894, 0.0], [0.0, 0.0, 25.814]], "sites_fractional": [["W", 0.1366, 0.6487, 0.0508], ["Se", 0.8024, 0.3153, 0.9869], ["Se", 0.8043, 0.3167, 0.1165], ["W", 0.3039, 0.9839, 0.0512], ["Se", 0.9696, 0.6502, 0.9868], ["Se", 0.9708, 0.6495, 0.1151], ["W", 0.1374, 0.1502, 0.0512], ["Se", 0.8031, 0.816, 0.9868], ["Se", 0.8042, 0.8167, 0.1167], ["W", 0.3037, 0.483, 0.0518], ["Se", 0.9696, 0.1488, 0.9865], ["Se", 0.9701, 0.1496, 0.1155], ["W", 0.4704, 0.8162, 0.0519], ["Se", 0.1374, 0.4818, 0.9864], ["Se", 0.1356, 0.4823, 0.1157], ["W", 0.4702, 0.3164, 0.0517], ["Se", 0.137, 0.9836, 0.9865], ["Se", 0.1378, 0.9841, 0.116], ["W", 0.6377, 0.6499, 0.0521], ["Se", 0.3042, 0.3172, 0.9867], ["Se", 0.3033, 0.3163, 0.1165], ["W", 0.8029, 0.9821, 0.0516], ["Se", 0.4719, 0.6497, 0.9876], ["Se", 0.4704, 0.6495, 0.1168], ["W", 0.6367, 0.1497, 0.052], ["Se", 0.3042, 0.8171, 0.9868], ["Se", 0.3018, 0.8154, 0.1156], ["W", 0.8029, 0.4823, 0.0514], ["Se", 0.4711, 0.1506, 0.9867], ["Se", 0.4697, 0.1495, 0.1165], ["W", 0.9704, 0.8173, 0.0516], ["Se", 0.6365, 0.4832, 0.9869], ["Se", 0.6372, 0.4826, 0.1166], ["W", 0.9698, 0.3161, 0.0511], ["Se", 0.6364, 0.9828, 0.987], ["Se", 0.6368, 0.9829, 0.1168], ["O", 0.1366, 0.136, 0.4729], ["O", 0.5856, 0.8686, 0.5721], ["O", 0.9873, 0.833, 0.2211], ["B", 0.8, 0.6807, 0.5945], ["B", 0.0694, 0.3795, 0.348], ["O", 0.4463, 0.0736, 0.5944], ["O", 0.5553, 0.2938, 0.6388], ["O", 0.6846, 0.2203, 0.5927], ["B", 0.9485, 0.2971, 0.704], ["O", 0.8591, 0.2197, 0.7421], ["O", 0.4451, 0.16, 0.7391], ["B", 0.4125, 0.6191, 0.4237], ["Ca", 0.6841, 0.0016, 0.7457], ["Ca", 0.0147, 0.1883, 0.7843], ["O", 0.5718, 0.6445, 0.8458], ["O", 0.3283, 0.6328, 0.7625], ["O", 0.6011, 0.7854, 0.2878], ["Ca", 0.5407, 0.0233, 0.5229], ["O", 0.9935, 0.7218, 0.7413], ["B", 0.2774, 0.1306, 0.3428], ["Ca", 0.3608, 0.686, 0.3092], ["O", 0.9867, 0.4311, 0.3509], ["O", 0.0175, 0.5265, 0.4987], ["B", 0.2948, 0.5513, 0.6057], ["B", 0.6536, 0.0492, 0.3703], ["O", 0.7566, 0.76, 0.7902], ["B", 0.0352, 0.4155, 0.4998], ["O", 0.2076, 0.9962, 0.7237], ["O", 0.3106, 0.4423, 0.6095], ["O", 0.0508, 0.644, 0.6107], ["Ca", 0.7805, 0.9129, 0.6238], ["Ca", 0.9314, 0.5864, 0.3202], ["B", 0.1534, 0.8704, 0.3561], ["Ca", 0.1434, 0.5973, 0.4181], ["O", 0.6379, 0.3874, 0.4402], ["O", 0.4865, 0.4253, 0.6857], ["O", 0.2376, 0.7597, 0.6649], ["Ca", 0.7027, 0.2815, 0.7162], ["B", 0.1572, 0.6494, 0.6367], ["O", 0.0413, 0.7878, 0.4517], ["O", 0.4936, 0.3401, 0.5144], ["Ca", 0.8249, 0.3532, 0.4218], ["Ca", 0.6557, 0.5747, 0.4843], ["O", 0.388, 0.8659, 0.2466], ["O", 0.3766, 0.6747, 0.5824], ["O", 0.2104, 0.5661, 0.239], ["O", 0.4933, 0.158, 0.4677], ["B", 0.0673, 0.6786, 0.7744], ["Ca", 0.2297, 0.3347, 0.431], ["O", 0.7887, 0.1496, 0.36], ["O", 0.9657, 0.9715, 0.7862], ["O", 0.0249, 0.2367, 0.3486], ["O", 0.6823, 0.2133, 0.2507], ["O", 0.9799, 0.49, 0.8811], ["O", 0.0333, 0.353, 0.4537], ["B", 0.9014, 0.5772, 0.7393], ["Ca", 0.8931, 0.4416, 0.5831], ["O", 0.9149, 0.8147, 0.5972], ["B", 0.7347, 0.1418, 0.6201], ["O", 0.7043, 0.3746, 0.322], ["O", 0.7613, 0.148, 0.4816], ["O", 0.0866, 0.2739, 0.2351], ["Ca", 0.8741, 0.8719, 0.2858], ["O", 0.9942, 0.313, 0.8446], ["O", 0.6591, 0.0733, 0.6624], ["B", 0.6923, 0.2917, 0.2865], ["O", 0.1845, 0.5413, 0.6331], ["O", 0.9109, 0.5806, 0.4059], ["O", 0.2311, 0.1652, 0.8463], ["O", 0.1623, 0.7447, 0.8082], ["O", 0.0072, 0.0481, 0.5841], ["O", 0.0335, 0.8377, 0.334], ["Ca", 0.9591, 0.1464, 0.5127], ["B", 0.4236, 0.7247, 0.7292], ["Ca", 0.1265, 0.7545, 0.5263], ["O", 0.2528, 0.1168, 0.291], ["O", 0.0731, 0.6887, 0.2445], ["O", 0.2067, 0.4567, 0.3475], ["O", 0.7743, 0.3023, 0.8564], ["Ca", 0.2966, 0.0971, 0.5151], ["O", 0.8086, 0.8919, 0.7138], ["O", 0.3022, 0.5517, 0.4537], ["O", 0.986, 0.5372, 0.7659], ["O", 0.5557, 0.6561, 0.5392], ["Ca", 0.271, 0.3373, 0.292], ["O", 0.6048, 0.1297, 0.7838], ["B", 0.9726, 0.1683, 0.2379], ["O", 0.842, 0.5899, 0.2329], ["B", 0.2615, 0.2733, 0.8238], ["O", 0.9083, 0.3491, 0.6646], ["O", 0.2604, 0.3651, 0.7963], ["Ca", 0.0036, 0.9586, 0.4238], ["O", 0.3274, 0.193, 0.6729], ["O", 0.2387, 0.0107, 0.3736], ["B", 0.911, 0.3576, 0.8594], ["Ca", 0.4142, 0.8423, 0.8197], ["B", 0.5113, 0.7322, 0.5616], ["O", 0.8163, 0.7226, 0.4278], ["Ca", 0.6574, 0.6342, 0.7129], ["Ca", 0.4531, 0.8787, 0.6434], ["O", 0.8113, 0.9723, 0.4587], ["O", 0.3461, 0.6647, 0.8756], ["O", 0.7847, 0.5843, 0.5605], ["B", 0.0276, 0.9422, 0.5802], ["B", 0.7432, 0.0399, 0.4547], ["Ca", 0.3054, 0.4605, 0.7083], ["O", 0.7043, 0.6644, 0.3192], ["B", 0.9712, 0.7087, 0.2282], ["O", 0.2083, 0.7885, 0.3589], ["O", 0.4821, 0.682, 0.6922], ["O", 0.0342, 0.3591, 0.5467], ["O", 0.3285, 0.8922, 0.4938], ["O", 0.8778, 0.9987, 0.3548], ["O", 0.3344, 0.2564, 0.3657], ["O", 0.4695, 0.5407, 0.2953], ["B", 0.6537, 0.7637, 0.82], ["O", 0.8345, 0.1284, 0.5996], ["Ca", 0.1561, 0.9516, 0.8079], ["B", 0.474, 0.0998, 0.7833], ["O", 0.3774, 0.0203, 0.8164], ["O", 0.4639, 0.8598, 0.7322], ["Ca", 0.2121, 0.9184, 0.2517], ["B", 0.3215, 0.1091, 0.7133], ["O", 0.7043, 0.6654, 0.6294], ["B", 0.5905, 0.6604, 0.2979], ["O", 0.6358, 0.871, 0.8179], ["B", 0.5419, 0.2938, 0.4739], ["O", 0.5102, 0.5774, 0.4194], ["B", 0.5523, 0.189, 0.6085], ["Ca", 0.6186, 0.9883, 0.2581], ["B", 0.851, 0.8805, 0.7627], ["B", 0.9214, 0.6938, 0.4289], ["O", 0.8612, 0.0592, 0.2437], ["Ca", 0.1726, 0.5297, 0.8259], ["O", 0.6315, 0.9852, 0.4184], ["O", 0.4323, 0.7282, 0.3933], ["Ca", 0.0976, 0.8414, 0.6616], ["Ca", 0.5234, 0.478, 0.5893], ["Ca", 0.6744, 0.7968, 0.3932], ["Ca", 0.0688, 0.277, 0.6185], ["B", 0.8969, 0.1248, 0.3544], ["O", 0.1427, 0.9403, 0.5725], ["Ca", 0.5685, 0.4525, 0.3643], ["O", 0.076, 0.3069, 0.7055], ["O", 0.5516, 0.0164, 0.3386], ["O", 0.7783, 0.5111, 0.7221], ["Ca", 0.3928, 0.9402, 0.4123], ["B", 0.4559, 0.3039, 0.6688], ["H", 0.7658, 0.601, 0.2249], ["H", 0.1489, 0.6049, 0.2366], ["H", 0.1548, 0.4711, 0.2306], ["H", 0.3593, 0.808, 0.2165], ["H", 0.7206, 0.2255, 0.8334], ["H", 0.4942, 0.6467, 0.8611], ["H", 0.9207, 0.5265, 0.8854], ["H", 0.3336, 0.677, 0.9116]]}, "definitions": "The barrier for holes is the channel's valence edge less the insulator's, and that for electrons is the insulator's conduction edge less the channel's. By our own rule, the glass's valence edge passes over one filled level for every 20 anions, which in oxides usually puts it 0.2 to 0.7 eV under the highest, and with nitrogen can put it further. Its conduction edge passes over up to as many empty levels that are spread over fewer than ten atoms.", "run_times": ["r²SCAN and HSE06 on the channel in our DFT code, 2 runs (3 to 12 atoms): 24 to 45 s each on 16 vCPUs (AMD EPYC, Intel Xeon).", "melt, quench and vibrations of the glass with PET-MAD, 6 runs (126 atoms): 2,785 to 2,914 s each on 4 vCPUs (AMD EPYC).", "r²SCAN relaxation of the glass in our DFT code, 6 runs (126 atoms): 351 to 1,269 s each on 16 vCPUs (AMD EPYC).", "levels of the glass in our DFT code, once with HSE06 and twice with dielectric-dependent PBE0, 6 runs (126 atoms): 346 to 601 s each on 16 vCPUs (AMD EPYC, Intel Xeon).", "melt and quench of the film with PET-MAD, 16 runs (156 atoms): 1,121 to 3,226 s each on 4 vCPUs (AMD EPYC, Intel Xeon).", "relaxation of the sheet on the film with PET-MAD and D3, 16 runs (192 atoms): 488 to 885 s each on 4 vCPUs (AMD EPYC).", "r²SCAN+rVV10 relaxation of the stack in our DFT code, 16 runs (192 atoms): 88 to 141 s each on 16 vCPUs (AMD EPYC)."]}